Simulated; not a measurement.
{"formula": "PdAgZn5", "space_group": "Imma", "property": "relaxed structure and formation energy", "method": {"name": "r²SCAN", "program": "dft", "known_error": "On alloys and other crystals with few anions or none in our tests, it missed measured formation enthalpies by 0.05 eV per atom and volumes by 1.5% on average. Its competing phases and elements may have used any of our builds. Put on one zero, their energies agreed within 0.13 meV per atom in nine of ten, but about one magnetic run in fifty ended in another state."}, "notes": ["A learned potential took the relaxation's first steps, and DFT finished it. No distortion of lower symmetry was looked for, except any that an order of spins or orbitals brings, so the crystal may be unstable against one.", "The hull is built from a list of measured and predicted phases of these elements, in the same method. Most of those were relaxed by a learned potential and then loosely by DFT, which in a few left the potential's cell as it was.", "In our tests the cohesive energies of 22 transition metals missed by 0.4 eV per atom on average, and a compound carries its elements' errors in proportion.", "The states at the Fermi level are averaged over about 0.1 eV.", "A label such as Zn1 counts that element's sites, in the structure's order.", "The formation energy is relative to fcc Pd (ferromagnetic in r²SCAN, unlike the real metal; the moments lower that metal by about 10 meV per Pd atom), fcc Ag and hcp Zn.", "Our list of phases has no other structure of this formula, so none was compared."], "structure": {"cell": {"a": 7.951, "b": 8.018, "c": 6.795}, "sites": [["Pd", "4a", 0, 0, 0], ["Ag", "4e", 0, 0.25, 0.3136], ["Zn", "4e", 0, 0.25, 0.7048], ["Zn", "8g", 0.25, 0.0017, 0.25], ["Zn", "8i", 0.2124, 0.25, 0.9944]], "relaxed_in": "r²SCAN", "before_relaxation": {"source": "a calculated one from the Alexandria database", "space_group": "Imma", "cell": {"a": 8.027, "b": 8.143, "c": 6.933}, "sites": [["Pd", "4a", 0, 0, 0], ["Ag", "4e", 0, 0.25, 0.3135], ["Zn", "4e", 0, 0.25, 0.7031], ["Zn", "8g", 0.25, 0.0027, 0.25], ["Zn", "8i", 0.2125, 0.25, 0.995]]}}, "values": {"formation_energy_eV_per_atom": -0.182, "energy_above_hull_meV_per_atom": 58, "cohesive_energy_eV_per_atom": 2.23, "band_gap_eV": 0.0, "states_at_fermi_level_per_eV_per_atom": 0.28, "unenhanced_sommerfeld_coefficient_mJ_per_K2_per_mol_of_atoms": 0.66, "density_g_per_cm3": 8.3, "volume_Å3_per_atom": 15.47, "magnetic_order": "none", "dimensions_of_bonding": 3, "is_polar": false, "nearest_neighbours_Å": {"Zn–Zn": 2.59, "Pd–Zn": 2.61, "Ag–Zn": 2.63}, "neighbours": {"Pd": "10 Zn (4 at 2.61, 4 at 2.62 and 2 at 2.84 Å) and 2 Ag at 2.93 Å [cuboctahedron]", "Ag": "9 Zn at 2.63 to 2.85 Å and 2 Pd at 2.93 Å", "Zn1": "8 Zn (2 at 2.59, 2 at 2.66 and 4 at 2.85 Å), 1 Ag at 2.66 Å and 2 Pd at 2.84 Å", "Zn2": "2 Pd at 2.61 Å, 6 Zn (2 at 2.63, 2 at 2.66 and 2 at 2.85 Å) and 2 Ag at 2.85 Å", "Zn3": "6 Zn (1 at 2.59, 2 at 2.63 and 3 at 2.66 Å), 2 Pd at 2.62 Å and 2 Ag at 2.63 and 2.75 Å"}, "lowest_mixture_of_other_formulas": [{"formula": "PdZn3", "space_group": "I4/mmm", "share_of_atoms": 0.381, "formation_energy_eV_per_atom": -0.376, "structure_is_from": "the Materials Project"}, {"formula": "Ag6Zn7", "space_group": "R-3m", "share_of_atoms": 0.309, "formation_energy_eV_per_atom": -0.052, "structure_is_from": "Alexandria"}, {"formula": "Pd2Zn11", "space_group": "I-43m", "share_of_atoms": 0.309, "formation_energy_eV_per_atom": -0.261, "structure_is_by_analogy": true}], "energy_above_that_mixture_meV_per_atom": 58}, "notes_on_the_results": {"notes": ["No lower state came from starting with parallel spins."]}, "run_times": {"relaxation_and_ground_state": ["The learned potential PET-MAD, first guess at the structure, which DFT may not use (14 atoms): 12 s on 4 vCPUs (AMD EPYC).", "r²SCAN single point, 2 runs (14 atoms): 20 s (45 k-points, spin-polarised) and 22 s (192 k-points, light settings) on 4 vCPUs (Intel Xeon).", "r²SCAN single point, 3 runs (14 atoms): from 10 s (192 k-points, spin-polarised, light settings) to 17 s (500 k-points) on 16 vCPUs (Intel Xeon), summing to 40 s.", "r²SCAN relaxation, 2 runs (14 atoms): 12 s (192 k-points, 6 steps) and 27 s (500 k-points, 5 steps) on 16 vCPUs.", "r²SCAN single point with band energies (14 atoms, 6×6×6 k-mesh, bands at 176 k-points): 26 s on 16 vCPUs (Intel Xeon).", "Together these used 32 vCPU-minutes."]}}